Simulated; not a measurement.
{"formula": "FeGeOTe", "space_group": "P4/nmm", "property": "Bader charges", "method": {"name": "r²SCAN, with Bader's analysis of the density", "program": "our DFT code", "known_error": "In our tests on over 100 crystals, our DFT code's and VASP's mean charges of an element differed by 0.01 e in the median, and by about 0.3 e at most, in perchlorates, where our DFT code's match a calculation with all the electrons."}, "notes": ["A Bader charge is not an oxidation state: in a salt it's usually smaller, and in an alloy it also counts how the atoms share the space.", "Our own script averages the atoms' charges, and gives any maximum of the density on a bond between two like atoms of a non-metal or metalloid to those atoms.", "Electrons between the atoms, as in an electride, count as an atom's unless the density has a maximum there.", "The values leave out spin–orbit coupling.", "The remaining notes are on the crystal's structure and ground state.", "r²SCAN can give a metal moments that are too large, or that the real one lacks, and can choose the wrong order."], "caution": "The crystal's structure or ground state is in some doubt; see the notes after the results.", "structure": {"origin_choice": 2, "cell": {"a": 4.087, "c": 8.754}, "sites": [["Fe", "2c", 0.25, 0.25, 0.0095], ["Ge", "2c", 0.25, 0.25, 0.3349], ["O", "2a", 0.75, 0.25, 0], ["Te", "2c", 0.25, 0.25, 0.657]], "relaxed_in": "r²SCAN", "starting_structure": "a calculated one from the Open Quantum Materials Database"}, "values": {"mean_charges_e": {"Fe": 1.36, "Ge": 0.33, "O": -1.3, "Te": -0.38}, "mean_basin_volumes_Å3": {"Fe": 10.7, "Ge": 19.4, "O": 13.1, "Te": 29.9}}, "ground_state": {"method": "r²SCAN", "program": "our DFT code", "energy_above_hull_meV_per_atom": 217, "magnetic_order": "antiferromagnetic"}, "notes_on_the_results": {"notes": ["The remaining notes are on the crystal's structure and ground state.", "In its magnetic order, a distortion shifts atoms by up to 0.01 Å, which is averaged out in the structure that is given."]}, "run_times": {"this_property": ["Our DFT code, r²SCAN single point with Bader charges (32 atoms, 144 k-points, spin-polarised): 1.8 min on 16 vCPUs (AMD EPYC)."]}}